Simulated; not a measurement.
{"formula": "Gd2CuO4", "space_group": "I4/mmm", "property": "a calculation that gave no result", "of": "the electronic permittivity and Born charges in a chosen functional, on the same structure", "method": {"name": "the electrons' response, starting from the crystal as relaxed in r²SCAN+U (U = 3 eV on Cu)", "program": "our DFT code", "settings": {"functional": "hse06"}, "in_general": "Perturbation theory in the chosen functional, with no U, gives the electrons' response to a uniform field, with local fields and exchange and correlation. The structure and magnetic order stay the ground state's, so a difference between functionals is the electrons' alone. Against about 20 crystals' measurements, the mean permittivity in PBEsol was typically 10% high, in r²SCAN 4% high and in HSE06 2% off, more at narrow gaps. Our DFT code, or in a repeat VASP, gives the permittivity and the Born charges, and our own scripts impose the crystal's symmetry and the charges' sum rule, and take square roots for the indices."}, "notes": ["Its times may leave out other runs that it had begun."], "structure": {"cell": {"a": 3.887, "c": 11.839}, "sites": [["Gd", "4e", 0, 0, 0.3501], ["Cu", "2a", 0, 0, 0], ["O", "4c", 0, 0.5, 0], ["O", "4d", 0, 0.5, 0.25]], "relaxed_in": "r²SCAN+U (U = 3 eV on Cu)", "starting_structure": "a calculated one from the Materials Project"}, "notes_on_the_results": {"notes": ["The electrons did not reach self-consistency."]}, "run_times": {"this_calculation": ["Our DFT code, HSE06 single point, with its SCF unconverged, 2 runs (14 atoms, 48 k-points, spin-polarised): 63 s to 2.0 min each on 16 vCPUs (AMD EPYC)."]}}